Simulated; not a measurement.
{"series": "Responses to fields and strains: AlN with n Mg on cation sites and n Hf on cation sites, in a cell of 48 formula units, with the dopants in quasi-random arrangement 3, stress-free", "what_changes": "the number n", "about": "These values are gathered from the members' own records, and the series may have further members that aren't given here. A pair of members is compared in the methods that have both. The methods disagree on it if two put it in opposite orders, each by more than any stated margin, and it's otherwise too close to tell if one is within that margin. Signs are counted likewise. A percentage is null where the mean size is within the margin. Agreement between methods doesn't show that they're right.", "quantities": [{"quantity": "the wurtzite phase's static permittivity along c", "methods_and_checks": ["DFT, for one domain at 0 K, from structures that the learned potential PET-MAD proposed. Each functional has its own relaxations. Against measurements, the static permittivity of stress-free cells in r²SCAN+rVV10 had errors of −35 to +15% (9 values) in AlN and its alloys."], "members": [{"member": "n = 0 (Al48N48)", "r²SCAN+rVV10": 9.15, "r²SCAN": 9.17, "PBEsol": 9.79, "LDA": 9.53, "HSE06": 9.15}, {"member": "n = 6 (Al36Mg6Hf6N48)", "r²SCAN+rVV10": 10.94, "r²SCAN": 10.94, "PBEsol": 11.74, "LDA": 11.48, "HSE06": 10.99}, {"member": "n = 12 (Al24Mg12Hf12N48)", "r²SCAN+rVV10": 13.6, "r²SCAN": 13.53, "PBEsol": 14.82, "LDA": 14.66, "HSE06": 13.7}], "agreement": {"margin": 0.05, "all methods": {"on_each_member's_sign": {"agree": 3, "disagree": 0}, "on_each_pair's_order": {"agree": 3, "disagree": 0}}, "r²SCAN against r²SCAN+rVV10": {"on_each_member's_sign": {"agree": 3, "disagree": 0}, "on_each_pair's_order": {"agree": 3, "disagree": 0}, "mean_difference": -0.0167, "mean_absolute_difference_as_percent_of_the_mean_size": 0.3, "mean_absolute_difference_in_changes_between_members_as_percent_of_their_mean_size": 2.0}, "PBEsol against r²SCAN+rVV10": {"on_each_member's_sign": {"agree": 3, "disagree": 0}, "on_each_pair's_order": {"agree": 3, "disagree": 0}, "mean_difference": 0.887, "mean_absolute_difference_as_percent_of_the_mean_size": 7.9, "mean_absolute_difference_in_changes_between_members_as_percent_of_their_mean_size": 13.0}, "LDA against r²SCAN+rVV10": {"on_each_member's_sign": {"agree": 3, "disagree": 0}, "on_each_pair's_order": {"agree": 3, "disagree": 0}, "mean_difference": 0.66, "mean_absolute_difference_as_percent_of_the_mean_size": 5.9, "mean_absolute_difference_in_changes_between_members_as_percent_of_their_mean_size": 15.3}, "HSE06 against r²SCAN+rVV10": {"on_each_member's_sign": {"agree": 3, "disagree": 0}, "on_each_pair's_order": {"agree": 3, "disagree": 0}, "mean_difference": 0.05, "mean_absolute_difference_as_percent_of_the_mean_size": 0.4, "mean_absolute_difference_in_changes_between_members_as_percent_of_their_mean_size": 2.2}}}, {"quantity": "the wurtzite phase's e33, in C/m²", "methods_and_checks": ["DFT, for one domain at 0 K, from structures that the learned potential PET-MAD proposed. Each functional has its own relaxations. Against measurements, the constants e of stress-free cells in r²SCAN+rVV10 had errors of −13 to +24% (14 values) in AlN and its alloys."], "members": [{"member": "n = 0 (Al48N48)", "r²SCAN+rVV10": 1.51, "r²SCAN": 1.46, "PBEsol": 1.59, "LDA": 1.64, "HSE06": 1.53}, {"member": "n = 6 (Al36Mg6Hf6N48)", "r²SCAN+rVV10": 2.12, "r²SCAN": 2.04, "PBEsol": 2.2, "LDA": 2.3, "HSE06": 2.15}, {"member": "n = 12 (Al24Mg12Hf12N48)", "r²SCAN+rVV10": 2.77, "r²SCAN": 2.65, "PBEsol": 2.94, "LDA": 3.1, "HSE06": 2.77}], "agreement": {"margin": 0.015, "all methods": {"on_each_member's_sign": {"agree": 3, "disagree": 0}, "on_each_pair's_order": {"agree": 3, "disagree": 0}}, "r²SCAN against r²SCAN+rVV10": {"on_each_member's_sign": {"agree": 3, "disagree": 0}, "on_each_pair's_order": {"agree": 3, "disagree": 0}, "mean_difference": -0.0833, "mean_absolute_difference_as_percent_of_the_mean_size": 3.9, "mean_absolute_difference_in_changes_between_members_as_percent_of_their_mean_size": 5.6}, "PBEsol against r²SCAN+rVV10": {"on_each_member's_sign": {"agree": 3, "disagree": 0}, "on_each_pair's_order": {"agree": 3, "disagree": 0}, "mean_difference": 0.11, "mean_absolute_difference_as_percent_of_the_mean_size": 5.2, "mean_absolute_difference_in_changes_between_members_as_percent_of_their_mean_size": 7.1}, "LDA against r²SCAN+rVV10": {"on_each_member's_sign": {"agree": 3, "disagree": 0}, "on_each_pair's_order": {"agree": 3, "disagree": 0}, "mean_difference": 0.213, "mean_absolute_difference_as_percent_of_the_mean_size": 10.0, "mean_absolute_difference_in_changes_between_members_as_percent_of_their_mean_size": 15.9}, "HSE06 against r²SCAN+rVV10": {"on_each_member's_sign": {"agree": 3, "disagree": 0}, "on_each_pair's_order": {"agree": 3, "disagree": 0}, "mean_difference": 0.0167, "mean_absolute_difference_as_percent_of_the_mean_size": 0.8, "mean_absolute_difference_in_changes_between_members_as_percent_of_their_mean_size": 2.4}}}, {"quantity": "the wurtzite phase's d33 with its plane clamped, in pm/V", "methods_and_checks": ["DFT, for one domain at 0 K, from structures that the learned potential PET-MAD proposed. Each functional has its own relaxations. Against measurements, the constants d of stress-free cells in r²SCAN+rVV10 had errors of −22 to +28% (9 values) in AlN and its alloys."], "members": [{"member": "n = 0 (Al48N48)", "r²SCAN+rVV10": 3.92, "r²SCAN": 3.81, "PBEsol": 4.48, "LDA": 4.43, "HSE06": 4.02}, {"member": "n = 6 (Al36Mg6Hf6N48)", "r²SCAN+rVV10": 8.0, "r²SCAN": 7.68, "PBEsol": 9.13, "LDA": 9.18, "HSE06": 8.26}, {"member": "n = 12 (Al24Mg12Hf12N48)", "r²SCAN+rVV10": 15.35, "r²SCAN": 14.44, "PBEsol": 18.59, "LDA": 19.19, "HSE06": 15.6}], "agreement": {"margin": 0.05, "all methods": {"on_each_member's_sign": {"agree": 3, "disagree": 0}, "on_each_pair's_order": {"agree": 3, "disagree": 0}}, "r²SCAN against r²SCAN+rVV10": {"on_each_member's_sign": {"agree": 3, "disagree": 0}, "on_each_pair's_order": {"agree": 3, "disagree": 0}, "mean_difference": -0.447, "mean_absolute_difference_as_percent_of_the_mean_size": 4.9, "mean_absolute_difference_in_changes_between_members_as_percent_of_their_mean_size": 7.0}, "PBEsol against r²SCAN+rVV10": {"on_each_member's_sign": {"agree": 3, "disagree": 0}, "on_each_pair's_order": {"agree": 3, "disagree": 0}, "mean_difference": 1.64, "mean_absolute_difference_as_percent_of_the_mean_size": 18.1, "mean_absolute_difference_in_changes_between_members_as_percent_of_their_mean_size": 23.4}, "LDA against r²SCAN+rVV10": {"on_each_member's_sign": {"agree": 3, "disagree": 0}, "on_each_pair's_order": {"agree": 3, "disagree": 0}, "mean_difference": 1.84, "mean_absolute_difference_as_percent_of_the_mean_size": 20.3, "mean_absolute_difference_in_changes_between_members_as_percent_of_their_mean_size": 29.1}, "HSE06 against r²SCAN+rVV10": {"on_each_member's_sign": {"agree": 3, "disagree": 0}, "on_each_pair's_order": {"agree": 3, "disagree": 0}, "mean_difference": 0.203, "mean_absolute_difference_as_percent_of_the_mean_size": 2.2, "mean_absolute_difference_in_changes_between_members_as_percent_of_their_mean_size": 1.4}}}, {"quantity": "the wurtzite phase's thickness coupling kt², in %", "methods_and_checks": ["DFT, for one domain at 0 K, from structures that the learned potential PET-MAD proposed. Each functional has its own relaxations. Against measurements, the coupling of stress-free cells in r²SCAN+rVV10 had errors of −4 to +94% (7 values) in AlN and its alloys."], "members": [{"member": "n = 0 (Al48N48)", "r²SCAN+rVV10": 6.8, "r²SCAN": 6.4, "PBEsol": 7.6, "LDA": 7.9, "HSE06": 7.1}, {"member": "n = 6 (Al36Mg6Hf6N48)", "r²SCAN+rVV10": 14.9, "r²SCAN": 13.9, "PBEsol": 16.2, "LDA": 17.2, "HSE06": 15.4}, {"member": "n = 12 (Al24Mg12Hf12N48)", "r²SCAN+rVV10": 26.1, "r²SCAN": 24.2, "PBEsol": 29.4, "LDA": 31.4, "HSE06": 26.3}], "agreement": {"margin": 0.15, "all methods": {"on_each_member's_sign": {"agree": 3, "disagree": 0}, "on_each_pair's_order": {"agree": 3, "disagree": 0}}, "r²SCAN against r²SCAN+rVV10": {"on_each_member's_sign": {"agree": 3, "disagree": 0}, "on_each_pair's_order": {"agree": 3, "disagree": 0}, "mean_difference": -1.1, "mean_absolute_difference_as_percent_of_the_mean_size": 6.9, "mean_absolute_difference_in_changes_between_members_as_percent_of_their_mean_size": 7.8}, "PBEsol against r²SCAN+rVV10": {"on_each_member's_sign": {"agree": 3, "disagree": 0}, "on_each_pair's_order": {"agree": 3, "disagree": 0}, "mean_difference": 1.8, "mean_absolute_difference_as_percent_of_the_mean_size": 11.3, "mean_absolute_difference_in_changes_between_members_as_percent_of_their_mean_size": 13.0}, "LDA against r²SCAN+rVV10": {"on_each_member's_sign": {"agree": 3, "disagree": 0}, "on_each_pair's_order": {"agree": 3, "disagree": 0}, "mean_difference": 2.9, "mean_absolute_difference_as_percent_of_the_mean_size": 18.2, "mean_absolute_difference_in_changes_between_members_as_percent_of_their_mean_size": 21.8}, "HSE06 against r²SCAN+rVV10": {"on_each_member's_sign": {"agree": 3, "disagree": 0}, "on_each_pair's_order": {"agree": 3, "disagree": 0}, "mean_difference": 0.333, "mean_absolute_difference_as_percent_of_the_mean_size": 2.1, "mean_absolute_difference_in_changes_between_members_as_percent_of_their_mean_size": 1.6}}}, {"quantity": "the wurtzite phase's C33, in GPa", "methods_and_checks": ["DFT, for one domain at 0 K, from structures that the learned potential PET-MAD proposed. Each functional has its own relaxations. Against measurements, the stiffness of stress-free cells in r²SCAN+rVV10 had errors of −16 to +14% (19 values) in AlN and its alloys."], "members": [{"member": "n = 0 (Al48N48)", "r²SCAN+rVV10": 384.0, "r²SCAN": 384.0, "PBEsol": 354.0, "LDA": 371.0, "HSE06": 381.0}, {"member": "n = 6 (Al36Mg6Hf6N48)", "r²SCAN+rVV10": 265.0, "r²SCAN": 266.0, "PBEsol": 241.0, "LDA": 250.0, "HSE06": 261.0}, {"member": "n = 12 (Al24Mg12Hf12N48)", "r²SCAN+rVV10": 180.0, "r²SCAN": 184.0, "PBEsol": 158.0, "LDA": 162.0, "HSE06": 178.0}], "agreement": {"margin": 1.5, "all methods": {"on_each_member's_sign": {"agree": 3, "disagree": 0}, "on_each_pair's_order": {"agree": 3, "disagree": 0}}, "r²SCAN against r²SCAN+rVV10": {"on_each_member's_sign": {"agree": 3, "disagree": 0}, "on_each_pair's_order": {"agree": 3, "disagree": 0}, "mean_difference": 1.67, "mean_absolute_difference_as_percent_of_the_mean_size": 0.6, "mean_absolute_difference_in_changes_between_members_as_percent_of_their_mean_size": 2.0}, "PBEsol against r²SCAN+rVV10": {"on_each_member's_sign": {"agree": 3, "disagree": 0}, "on_each_pair's_order": {"agree": 3, "disagree": 0}, "mean_difference": -25.3, "mean_absolute_difference_as_percent_of_the_mean_size": 9.2, "mean_absolute_difference_in_changes_between_members_as_percent_of_their_mean_size": 3.9}, "LDA against r²SCAN+rVV10": {"on_each_member's_sign": {"agree": 3, "disagree": 0}, "on_each_pair's_order": {"agree": 3, "disagree": 0}, "mean_difference": -15.3, "mean_absolute_difference_as_percent_of_the_mean_size": 5.5, "mean_absolute_difference_in_changes_between_members_as_percent_of_their_mean_size": 2.5}, "HSE06 against r²SCAN+rVV10": {"on_each_member's_sign": {"agree": 3, "disagree": 0}, "on_each_pair's_order": {"agree": 3, "disagree": 0}, "mean_difference": -3.0, "mean_absolute_difference_as_percent_of_the_mean_size": 1.1, "mean_absolute_difference_in_changes_between_members_as_percent_of_their_mean_size": 1.0}}}]}